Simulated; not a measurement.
{"reaction": "TiH4 + NH3 → TiH3(NH2) + H2", "what": "Exchange of H in titanium tetrahydride with NH3, in the gas", "ligands": {"NH2": "amido"}, "about": "Each species is calculated as one uncharged molecule in vacuum, in its lowest form found, whatever its form in a real solid, liquid or vapour. Molecules are chosen to fill series, and some have never been made.", "series": ["Exchange of H in MH4 with NH3, in the gas", "Exchange of X in TiX4 with NH3, in the gas", "Exchange of H in TiH4 with a co-reactant, in the gas"], "method": {"program": "The DFT code, in Gaussian basis sets, with all electrons and scalar relativity (X2C).", "structures": "Shapes, conformers and spins were searched with the learned potential OrbMol-v2. The lowest few of each spin were then relaxed in PBE0-D3(BJ), which also gave the harmonic vibrations. That used x2c-TZVPPall on C and H, and the energies' basis on other atoms.", "energies": "Single points on those structures, each with a search for lower electronic states, in x2c-TZVPPall (quadruple zeta from K on) with added diffuse functions, and with no counterpoise correction. Open shells are unrestricted, and so is a singlet where that lowers it. Each species has the spin that is lowest in ωB97M-V, which is the main method. ωB97M(2) is a double hybrid.", "CCSD(T)": "On restricted Hartree–Fock orbitals, in x2c-TZVPPall, plus MP2's change on going to x2c-QZVPPall with added diffuse functions. Hf to Hg instead have cc-pwCVTZ-PP and cc-pwCVQZ-PP, with core potentials. The valence is correlated, with any shells just under it, and the rest is frozen. It isn't extrapolated to a complete basis.", "thermal_terms": "An ideal gas at 1 bar, of rigid rotors with PBE0-D3(BJ)'s unscaled harmonic vibrations. The entropy of modes under about 100 cm⁻¹ is damped by Grimme's formula. Only one conformer counts, so entropies and free energies of floppy molecules are rough. All the methods share these terms, and the spin–orbit shift.", "charges_and_bond_orders": "Intrinsic charges and spin populations come from the DFT code's own form of intrinsic atomic orbitals, and bond orders are Wiberg–Mayer indices in similar orbitals.", "spin_orbit_coupling": "Only degenerate radicals' first-order lowering is counted, from their PBE0 orbitals, or for a free atom from the DFT code's built-in PBE atom."}, "check_against_measurements": "This reaction counts as unchecked, as the check had too few cases like it. On 30 measured exchange enthalpies (nearly all the mean, per ligand, of replacing all of a centre's halides, methyls or hydrides with HF or water), ωB97M-V is off by a mean of 5 kJ/mol (11%), and passes the marks that were set beforehand.", "check_of_the_search": "Of 139 random reactions that were searched again, with 2.5 times the effort and other random starts, 0 of 263 species and 2 of 32 saddles came out over 4 kJ/mol lower. The largest fall in a barrier was 41 kJ/mol (13%). The reaction enthalpies moved by a mean of 0.1 kJ/mol (0.04%). That leaves out 1 whose repeat hadn't ended.", "products_less_reactants": {"enthalpy_at_298_K_kJ_per_mol": {"ωB97M-V": -126.6, "PBE0-D3(BJ)": -130.0, "r²SCAN-D4": -142.6, "ωB97M(2)": -139.0, "CCSD(T)": -139.4}, "agreement": "The 5 values agree on its sign. They span 16 kJ/mol, or 13% of ωB97M-V's.", "its_parts_kJ_per_mol": {"ωB97M-V electronic energy": -115.2, "spin–orbit shift": 0.0, "PBE0-D3(BJ) zero-point energy": -14.6, "heating to 298 K": 3.2}, "PBE0-D3(BJ)_entropy_at_298_K_J_per_mol_K": 2, "ωB97M-V_Gibbs_energy_at_1_bar_kJ_per_mol": {"298 K": -127, "500 K": -127, "700 K": -129}, "D3(BJ)_dispersion's_part_of_PBE0's_value_kJ_per_mol": -2.7}, "barrier": {"path": "One step, in the reactant's spin, in which one molecule of the co-reactant binds to the centre, and passes a hydrogen to the leaving ligand's donor atom. No other mechanism was searched, and one may be faster. Any complex of the two reactants isn't calculated here. Where a Lewis acid meets a base such as NH3 or H2O, the barrier from their complex can be higher by 100 kJ/mol or more.", "search": "It's the lowest found in 16 tries with the learned potential OrbMol-v2, refined in PBE0-D3(BJ). It was followed downhill to both sides in PBE0-D3(BJ) too.", "check_against_measurements": "This kind of step is unchecked, as the check had no such case. A check on 9 measured activation energies (of β-hydride elimination from alkyls of B, Al and Ga, and of the decay of SiH4, Si2H6 and GeH4) missed its marks, as only 5 gave a saddle in PBE0. With ωB97M-V added for such saddles, 9 of the same cases give one, and ωB97M-V is off by a mean of 10 kJ/mol (6.3%), and most on Si2H6, whose saddle lies under its products. Its changes between like molecules are 83% off, and too few are clear for a verdict.", "notes": ["The saddle lies below the separate reactants, which first bind to each other."], "from_the_separate_reactants_to_the_saddle_without_tunnelling": {"enthalpy_at_298_K_kJ_per_mol": {"ωB97M-V": -24.5, "PBE0-D3(BJ)": -45.4, "r²SCAN-D4": -51.8, "ωB97M(2)": -37.0, "CCSD(T)": -40.6}, "agreement": "The 5 values agree on its sign. They span 27 kJ/mol, or 111% of ωB97M-V's.", "its_parts_kJ_per_mol": {"ωB97M-V electronic energy": -19.9, "spin–orbit shift": 0.0, "PBE0-D3(BJ) zero-point energy": 1.4, "heating to 298 K": -5.9}, "PBE0-D3(BJ)_entropy_at_298_K_J_per_mol_K": -120, "ωB97M-V_Gibbs_energy_at_1_bar_kJ_per_mol": {"298 K": 11, "500 K": 36, "700 K": 60}, "D3(BJ)_dispersion's_part_of_PBE0's_value_kJ_per_mol": -6.2}, "saddle_in_PBE0-D3(BJ)": {"imaginary_wavenumber_cm⁻¹": 1272, "breaking": [{"bond": "N–H", "length_Å": 1.31, "order": 0.43}, {"bond": "Ti–H", "length_Å": 1.833, "order": 0.43}], "forming": [{"bond": "H–H", "length_Å": 1.08, "order": 0.38}, {"bond": "Ti–N", "length_Å": 2.011, "order": 0.7}], "moving_hydrogen's_intrinsic_charge_e": 0.19, "centre's_intrinsic_charge_e": 1.11, "atoms_Å": "Ti 0.000 0.000 0.000; H 1.231 -1.124 0.234; H 0.110 1.398 1.008; H -0.620 -1.384 0.697; H -1.685 -0.295 -0.656; N 0.054 0.408 -1.969; H -1.129 0.140 -1.473; H 0.190 1.359 -2.291; H 0.108 -0.231 -2.749"}}, "rates": {"method": "Transition-state theory for this one path, with no tunnelling or recrossing, for a free precursor molecule in 100 Pa of the co-reactant. It's capped where the step or its reverse would outrun the collisions of hard spheres 5 Å across. Where the two bind by over about 90 kJ/mol, most of the precursor can be held as their complex, and reacts more slowly than this. It's the forward rate alone, in the high-pressure limit, so a small molecule at a reactor's pressure can be far slower, and a surface far faster. The rates aren't checked against measurements, and an error of 10 kJ/mol changes one 8-fold at 300 °C. The methods share their entropies, whose error can be tenfold too, and isn't in the spread.", "200 °C": {"log10_of_the_rate_per_s": {"ωB97M-V": 6.4, "PBE0-D3(BJ)": 7.0, "r²SCAN-D4": 7.0, "ωB97M(2)": 7.0, "CCSD(T)": 7.0}, "spread_across_methods_in_powers_of_ten": 0.6, "at the cap that the reactants' meeting sets": ["PBE0-D3(BJ)", "r²SCAN-D4", "ωB97M(2)", "CCSD(T)"], "in_ωB97M-V": {"set_by": "the saddle", "ΔH_kJ_per_mol": -25, "log10_of_the_prefactor_of_exp(−ΔH/RT)_per_s": 3.7}}, "300 °C": {"log10_of_the_rate_per_s": {"ωB97M-V": 6.0, "PBE0-D3(BJ)": 7.0, "r²SCAN-D4": 7.0, "ωB97M(2)": 7.0, "CCSD(T)": 7.0}, "spread_across_methods_in_powers_of_ten": 1.0, "at the cap that the reactants' meeting sets": ["PBE0-D3(BJ)", "r²SCAN-D4", "ωB97M(2)", "CCSD(T)"], "in_ωB97M-V": {"set_by": "the saddle", "ΔH_kJ_per_mol": -24, "log10_of_the_prefactor_of_exp(−ΔH/RT)_per_s": 3.8}}, "400 °C": {"log10_of_the_rate_per_s": {"ωB97M-V": 5.7, "PBE0-D3(BJ)": 6.9, "r²SCAN-D4": 6.9, "ωB97M(2)": 6.7, "CCSD(T)": 6.9}, "spread_across_methods_in_powers_of_ten": 1.2, "at the cap that the reactants' meeting sets": ["PBE0-D3(BJ)", "r²SCAN-D4", "CCSD(T)"], "in_ωB97M-V": {"set_by": "the saddle", "ΔH_kJ_per_mol": -23, "log10_of_the_prefactor_of_exp(−ΔH/RT)_per_s": 3.9}}}, "species": [{"species": "TiH4", "name": "titanium tetrahydride", "formula": "H4Ti", "spin": "singlet", "starts_relaxed": {"by the learned potential": 16, "by DFT, until clearly higher": 3}, "in_PBE0-D3(BJ)": {"bonds_to_the_centre": [{"ligand": "H", "count": 4, "distances_Å": {"Ti–H": 1.694}, "bond_order": 0.91, "relaxed_force_constant_N_per_m": 179, "ligand's_intrinsic_charge_e": -0.3}], "angles_degrees": {"H–Ti–H": [109, 110]}, "centre's_charge_e": {"intrinsic": 1.22, "Bader": 1.91}, "dipole_moment_D": 0.01, "highest_filled_level_eV": -8.81, "orbital_gap_eV": 5.99, "zero_point_energy_kJ_per_mol": 58.5, "entropy_at_298_K_J_per_mol_K": 223, "strongest_harmonic_infrared_bands_[cm⁻¹,km/mol]": [[516, 477], [1746, 1404]], "atoms_Å": "Ti 0.000 0.000 0.000; H 1.231 -0.930 -0.698; H 0.522 1.606 0.144; H -0.375 -0.618 1.533; H -1.376 -0.061 -0.985"}}, {"species": "NH3", "name": "ammonia", "formula": "H3N", "smiles": "N", "spin": "singlet"}, {"species": "TiH3(NH2)", "name": "amidotrihydridotitanium", "formula": "H5NTi", "spin": "singlet", "starts_relaxed": {"by the learned potential": 24, "by DFT, until clearly higher": 3}, "in_PBE0-D3(BJ)": {"bonds_to_the_centre": [{"ligand": "H", "count": 2, "distances_Å": {"Ti–H": 1.699}, "bond_order": 0.87, "relaxed_force_constant_N_per_m": 173, "ligand's_intrinsic_charge_e": -0.32}, {"ligand": "H", "count": 1, "distances_Å": {"Ti–H": 1.71}, "bond_order": 0.88, "relaxed_force_constant_N_per_m": 168, "ligand's_intrinsic_charge_e": -0.33}, {"ligand": "NH2", "count": 1, "distances_Å": {"Ti–N": 1.845}, "bond_order": 1.2, "relaxed_force_constant_N_per_m": 371, "ligand's_intrinsic_charge_e": -0.26}], "angles_degrees": {"H–Ti–H": [109, 114], "H–Ti–N": [104, 110]}, "centre's_charge_e": {"intrinsic": 1.24, "Bader": 1.97}, "dipole_moment_D": 2.14, "highest_filled_level_eV": -8.22, "orbital_gap_eV": 5.92, "zero_point_energy_kJ_per_mol": 108.1, "entropy_at_298_K_J_per_mol_K": 287, "strongest_harmonic_infrared_bands_[cm⁻¹,km/mol]": [[460, 200], [557, 89], [770, 241], [1716, 967], [1769, 169]], "atoms_Å": "Ti 0.000 0.000 0.000; H -0.234 -1.477 -0.807; H -1.478 0.856 0.040; H 0.667 -0.297 1.546; N 1.216 0.910 -1.048; H 0.974 1.523 -1.816; H 2.221 0.882 -0.925"}}, {"species": "H2", "name": "hydrogen", "formula": "H2", "smiles": "[H][H]", "spin": "singlet"}], "run_times": ["search over shapes, conformers and spins, with the learned potential OrbMol-v2, 4 runs (2 to 7 atoms): 10 to 29 s each on 4 vCPUs (AMD EPYC).", "PBE0-D3(BJ) relaxations and vibrations, in the DFT code, 4 runs (2 to 7 atoms): 3 to 114 s each on 4 vCPUs (AMD EPYC).", "single points in four functionals, with PBE0's charges and bond orders, in the DFT code, 5 runs (2 to 9 atoms): 10 to 114 s each on 4 vCPUs (AMD EPYC).", "CCSD(T) in a triple-zeta basis, and MP2 in a quadruple-zeta one, in the DFT code, 3 runs (2 to 5 atoms): 3 to 6 s each on 4 vCPUs (AMD EPYC).", "CCSD(T) in a triple-zeta basis, and MP2 in a quadruple-zeta one, in the DFT code, 2 runs (7 to 9 atoms): 13 to 22 s each on 8 vCPUs (AMD EPYC).", "search for the saddle point, with the learned potential OrbMol-v2 (9 atoms): 134 s on 4 vCPUs (AMD EPYC).", "PBE0-D3(BJ) saddle search and vibrations, in the DFT code (9 atoms): 196 s on 4 vCPUs (AMD EPYC)."]}